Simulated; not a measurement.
{"formula": "HfFeIrAl", "space_group": "F-43m", "property": "infrared spectrum", "method": {"name": "r²SCAN, from the harmonic vibrations at Γ and the Born charges", "program": "dft", "known_error": "In our tests of r²SCAN on 200 measured infrared and Raman lines of 41 crystals, half of the frequencies were within 1.6% and nine in ten within 7%, soft ones worst, but no intensity was compared with a measurement."}, "notes": ["By symmetry, the optical modes are 3T2, seen in both Raman and infrared spectra.", "The lines are at their harmonic, transverse frequencies. Stability away from Γ wasn't calculated. Intensities are areas, averaged over directions and for a mole of the formula as it's written. A relative one has the largest as 100. Only the main shares of the kinetic energy are given.", "The values leave out spin–orbit coupling.", "The remaining notes are on the crystal's structure and ground state.", "r²SCAN puts the magnetic metals Cr, Fe and Co too low in energy beside many of their compounds, so one that has been made can seem unstable, most of all where that element is among its competing phases.", "In an intermetallic compound, boride, carbide or silicide of a transition metal, the gap in r²SCAN can be too wide as well as too narrow."], "values": {"infrared_active_lines": 3, "strongest_line_cm-1": 297, "its_intensity_km_per_mol": 1191, "total_intensity_km_per_mol": 2363, "highest_polar_longitudinal_frequency_cm-1": 321, "lines": [{"frequency_cm-1": 186, "symmetry": "T2", "relative_intensity": 67, "raman_active": true, "kinetic_energy": "Hf 51%, Ir 49%"}, {"frequency_cm-1": 239, "symmetry": "T2", "relative_intensity": 31, "raman_active": true, "kinetic_energy": "Fe 81%"}, {"frequency_cm-1": 297, "symmetry": "T2", "relative_intensity": 100, "raman_active": true, "kinetic_energy": "Al 91%"}]}, "structure": {"cell": {"a": 6.146}, "sites": [["Hf", "4a", 0, 0, 0], ["Fe", "4c", 0.25, 0.25, 0.25], ["Ir", "4d", 0.75, 0.75, 0.75], ["Al", "4b", 0.5, 0.5, 0.5]], "relaxed_in": "r²SCAN", "starting_structure": "a calculated one from the Open Quantum Materials Database"}, "ground_state": {"method": "r²SCAN", "program": "dft", "energy_above_hull_meV_per_atom": 50, "magnetic_order": "none"}, "notes_on_the_results": {"notes": ["The Born charges, as means over directions and each element's atoms, are 5.00 for Hf, −3.66 for Fe, −4.33 for Ir and 2.99 for Al. A flat surface's strongest phonon polariton, at which the permittivity is −1, lies at 320 cm⁻¹."]}, "run_times": {"this_property": ["r²SCAN DFPT Γ-point phonons, permittivity and Born charges with their ground state (4 atoms, 9×9×9 k-mesh, 19×19×19 k-mesh for the density and further k-points of its own for the field's response): 2.3 min on 4 vCPUs (AMD EPYC)."]}}